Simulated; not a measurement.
{"formula": "AgInS2", "space_group": "R-3m", "property": "self-trapping of a carrier as a small polaron", "of": {"carrier": "electron"}, "method": {"name": "r²SCAN supercell at one k-point, searched from several distortions in PBEsol, with the carrier's self-interaction avoided by taking its energy from an orbital of the distorted, neutral cell and its forces from a run with a twentieth of it, and corrected for the cell's size", "program": "VASP 6.6.1, with our DFT code for the permittivities, and pydefect 0.10.1 for the correction", "known_error": "In 34 cases in oxides and halides, of which only three were free holes, it agreed with measurement on whether a carrier traps itself."}, "notes": ["The remaining notes are on the crystal's structure and ground state.", "The measured crystal that matches it was made under high pressure, and may be only metastable at normal pressure.", "A real form can lie above another if it is made at high pressure or temperature. DFT can also misrank two forms, as r²SCAN puts rutile above anatase, and hcp Co above bcc.", "r²SCAN puts Cu's and Ag's filled d levels too high, so such a compound's gap is typically 0.6 to 1.1 eV too narrow, and can close."], "caution": "Some of these results are doubtful; see the notes after them.", "structure": {"cell": {"a": 3.787, "c": 19.266}, "sites": [["Ag", "3a", 0, 0, 0], ["In", "3b", 0, 0, 0.5], ["S", "6c", 0, 0, 0.2442]], "relaxed_in": "r²SCAN", "starting_structure": "a calculated one from the Materials Project"}, "values": {"trapping_energy_eV": null}, "ground_state": {"method": "r²SCAN", "program": "our DFT code", "energy_above_hull_meV_per_atom": 44, "magnetic_order": "none"}, "notes_on_the_results": {"notes": ["The supercell has 48 atoms, and its images lie 10.2 Å apart. In that cell, at one mean-value k-point, away from Γ, VASP relaxed three starting distortions with PBEsol. In r²SCAN, at that k-point, the undistorted cell's lowest empty orbital is 48% on In, 30% on Ag and 22% on S, counting only what lies within spheres about the atoms, which would miss much of it if it is s-like. The electron's level is the energy of the lowest empty orbital of the distorted, neutral cell.", "Self-trapping energy: not settled, since from one starting structure its level reached the other band edge, which a semilocal gap puts too near, and the method can't follow it there.", "No starting structure that finished left the electron localised.", "The remaining notes are on the crystal's structure and ground state.", "The crystal lies 44 meV per atom above another structure of this formula, a measured one (COD 1509402) in space group I-42d."]}, "run_times": {"this_property": ["Our DFT code, r²SCAN single point (4 atoms, 108 k-points): 2 s on 4 vCPUs (AMD EPYC).", "Our DFT code, r²SCAN DFPT Γ-point phonons, permittivity and Born charges with their ground state (4 atoms, 500 k-points, 2,916-point k-mesh for the density and further k-points of its own for the field's response): 32 s on 16 vCPUs (AMD EPYC)."]}}